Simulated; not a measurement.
{"formula": "Cr4Se3S3", "space_group": "R3", "property": "band gap and magnetic moments under pressure", "method": {"name": "r²SCAN, from cells of slightly less and more volume with the shape and atoms relaxed, at 0 K", "program": "dft", "known_error": "In our tests of r²SCAN on nine mostly stiff crystals without moments, the gap's dE/d ln V was on average 1.0 eV from the measured one and its dE/dP 7 meV per GPa, though a soft crystal's error per GPa can be many times that, and those tests say nothing of a magnet's slopes."}, "notes": ["The remaining notes are on the crystal's structure and ground state.", "r²SCAN can choose the wrong magnetic order, or give one to a crystal that really has none."], "caution": "Some of these results are doubtful; see the notes after them.", "values": {"gap_slope_with_pressure_meV_per_GPa": -0.1, "gap_slope_with_log_volume_eV": 0.01, "least_direct_gap_slope_with_log_volume_eV": 0.01, "log_moment_slope_with_log_volume": 0.45, "hydrostatic_bulk_modulus_GPa": 66.6}, "structure": {"cell": {"a": 6.117, "c": 17.286}, "sites": [["Cr", "3a", 0, 0, -0.0104], ["Cr", "3a", 0, 0, 0.1542], ["Cr", "3a", 0, 0, 0.3385], ["Cr", "3a", 0, 0, 0.6667], ["Se", "9b", 0.0042, 0.6576, 0.9127], ["S", "9b", 0.0166, 0.345, 0.7394]], "relaxed_in": "r²SCAN", "starting_structure": "a calculated one from the Materials Project"}, "ground_state": {"method": "r²SCAN", "program": "dft", "energy_above_hull_meV_per_atom": 11, "band_gap_eV": 0.76, "magnetic_order": "antiferromagnetic"}, "notes_on_the_results": {"notes": ["With 2% less and more volume (steps of 0.02 in ln V), and the shape and atoms relaxed, in the same magnetic order, the pressure changes by +1.39 and −1.27 GPa, which is a bulk modulus of 66.6 GPa. Each 1% of volume changes a by 0.30% and c by 0.41%.", "The r²SCAN gap changes by −2 meV when squeezed and by −2 meV when stretched, so dE/d ln V is 0.01 eV and dE/dP is −0.1 meV per GPa. The two sides differ, so that slope is rough.", "The gap stays direct, so the least direct gap has nearly the same slope.", "The integral of the spin density's size, which is 1.30 μB per atom, changes by −0.90% when squeezed and by +0.88% when stretched, so d ln m/d ln V is 0.45.", "A slope of under 1 eV in the volume is within the method's error, so even its sign is unsure.", "The remaining notes are on the crystal's structure and ground state.", "Against the structure on which the magnetic orders were first compared, the lowest one's relaxation shifts atoms by up to 0.06 Å.", "Without a U, the gap in r²SCAN of a compound with moments on an open d shell can be several times too narrow."]}, "run_times": {"this_property": ["r²SCAN relaxation in a fixed cell, 5 runs (20 atoms, 108 k-points, spin-polarised): from 22 s (2 steps) to 40 s (4 steps) on 16 vCPUs (AMD EPYC), summing to 2.4 min.", "r²SCAN single point with band energies, 3 runs (20 atoms, 108 k-points, bands at 18 k-points, spin-polarised): 16 to 24 s each on 16 vCPUs (AMD EPYC), summing to 62 s.", "Together these used 55 vCPU-minutes."]}}